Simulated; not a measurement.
{"formula": "AgTeO2F", "space_group": "P2_1/m", "property": "band gap", "method": {"name": "HSE06, without phonons or spin–orbit coupling, but for the values that name the coupling", "program": "dft", "known_error": "In our tests on 80 compounds of Cu or Ag, HSE06 missed the measured gap by 0.35 eV on average, and was usually too narrow."}, "notes": ["The change that spin–orbit coupling makes to the gap is from HSE06 made self-consistent with it.", "Coordinates of k are in the reciprocal axes of the conventional cell."], "caution": "The crystal's structure or ground state is in some doubt; see the notes after the results.", "structure": {"cell": {"a": 5.474, "b": 4.066, "c": 7.017, "beta": 89.06}, "sites": [["Ag", "2e", 0.2242, 0.25, 0.118], ["Te", "2e", 0.2032, 0.25, 0.6109], ["O", "2e", 0.897, 0.25, 0.4299], ["O", "2e", 1.0034, 0.25, 0.8223], ["F", "2e", 0.4886, 0.25, 0.8188]], "relaxed_in": "r²SCAN+rVV10", "starting_structure": "a calculated one from the Alexandria database"}, "values": {"band_gap_eV": 3.07, "gap_type": "direct", "valence_top_at": "zone-boundary point k = (0, 0, 0.5)", "conduction_bottom_at": "zone-boundary point k = (0, 0, 0.5)", "least_direct_gap_eV": 3.07, "band_gap_with_spin_orbit_eV": 3.01, "least_direct_gap_with_spin_orbit_eV": 3.01}, "ground_state": {"method": "r²SCAN+rVV10", "program": "dft", "energy_above_hull_meV_per_atom": 134, "band_gap_eV": 1.79, "band_gap_with_spin_orbit_eV": 1.74, "magnetic_order": "none"}, "notes_on_the_results": {"notes": ["The remaining notes are on the crystal's structure and ground state.", "The crystal's strongest bonds, judged by their lengths, formed layers before its relaxation, and now form a three-dimensional network."]}, "run_times": {"this_property": ["HSE06 single point with band energies (10 atoms, 80 k-points, bands at 3 k-points): 17 s on 16 vCPUs (AMD EPYC).", "HSE06 single point (10 atoms, 24 k-points): 8 s on 16 vCPUs (AMD EPYC).", "HSE06+SOC single point (10 atoms, 24 k-points): 36 s on 16 vCPUs (AMD EPYC).", "Together these used 16 vCPU-minutes."]}}